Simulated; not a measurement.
{"formula": "Rb5GaBr6", "space_group": "C2/m", "property": "orbital make-up of the electronic states", "method": {"name": "r²SCAN+rVV10, with Löwdin's projections of the states", "program": "our DFT code", "known_error": "In our tests on 61 crystals, our DFT code and VASP agreed within 0.05 eV on a centre and 1 point on a share nine times in ten, but another choice of orbitals often changes a share by 10 to 60% of itself, and typically moves a centre by 0.1 eV, or by 0.3 for an early metal's d and 0.7 for a metal's p."}, "notes": ["Our DFT code projects the states on free atoms' orbitals, made orthogonal by Löwdin's method, and our own script averages over energy, so counts and shares are approximate.", "A shell's centre is the mean energy of the middle 80% of its filled states, over all its element's atoms, and its marks are the means around their 10% and 90% points. Its count includes its share of the bonds, so a formally empty shell has one too.", "Energies are from the valence-band top, and states are counted down to −17 eV. A shell may have gaps between its marks, so its centre is a mean and needn't be a level. Weight in a distant band can pull a mark far out, and the centre too.", "The shares of the highest filled and the lowest empty state are means over any states that are degenerate with them. Those within 0.3 eV can differ, since a flatter band nearby can outweigh that state.", "The rest of the states lies in shells that aren't named, such as most elements' outer s, or in no orbital, as between the atoms. At the lowest empty state it is so large that the named shells are a poor description. Most metals' empty p shells aren't projected on, so their neighbours' counts and shares take in part of that weight.", "These states are calculated without spin–orbit coupling, which would split Br 4p and Rb 4p.", "The remaining notes are on the crystal's structure and ground state.", "The gap of a halide in r²SCAN+rVV10 is typically 25 to 35% too narrow, by our tests."], "structure": {"cell": {"a": 8.259, "b": 14.308, "c": 8.258, "beta": 109.52}, "sites": [["Rb", "2a", 0, 0, 0], ["Rb", "4g", 0, 0.3306, 0], ["Rb", "4h", 0, 0.1659, 0.5], ["Ga", "2d", 0, 0.5, 0.5], ["Br", "4i", 0.2629, 0, 0.7422], ["Br", "8j", 0.2395, 0.3405, 0.7408]], "relaxed_in": "r²SCAN+rVV10", "starting_structure": "a calculated one from the Alexandria database"}, "values": {"filled_shells": {"Rb 4p": {"electrons_per_atom": 6.0, "centre_eV": -9.61, "lower_mark_eV": -9.7, "upper_mark_eV": -9.5}, "Ga 4s": {"electrons_per_atom": 1.9, "centre_eV": -2.74, "lower_mark_eV": -3.9, "upper_mark_eV": 0.0}, "Ga 4p": {"electrons_per_atom": 0.9, "centre_eV": null, "lower_mark_eV": null, "upper_mark_eV": -1.5}, "Br 4p": {"electrons_per_atom": 5.7, "centre_eV": -1.35, "lower_mark_eV": -1.9, "upper_mark_eV": -1.0}}, "shares_within_0.3_eV_of_the_valence_band_top_percent": {"Br 4p": 64, "Ga 4s": 33, "the rest": 3}, "shares_within_0.3_eV_of_the_conduction_band_bottom_percent": {"Ga 4p": 54, "Br 4p": 8, "Ga 4s": 1, "the rest": 38}, "shares_of_the_highest_filled_state_percent": {"Br 4p": 65, "Ga 4s": 32, "the rest": 3}, "shares_of_the_lowest_empty_state_percent": {"Ga 4p": 48, "Br 4p": 7, "the rest": 45}}, "ground_state": {"method": "r²SCAN+rVV10", "program": "our DFT code", "energy_above_hull_meV_per_atom": 59, "magnetic_order": "none"}, "notes_on_the_results": {"notes": ["Part of Ga 4p lies far down, among the s bands, which pull its lower mark down to −13.6 eV, and can pull its centre too, which comes out at −3.03 eV, so neither is given as a value.", "The highest energy at which Rb 4p holds most of the states is −9.45 eV, and the next band begins 5.55 eV above that."]}, "run_times": {"this_property": ["Our DFT code, r²SCAN+rVV10 single point with density of states (12 atoms, 4×4×4 k-mesh, 448-point k-mesh for the density of states): 43 s on 16 vCPUs (Intel Xeon)."]}}